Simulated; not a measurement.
{"material": "amorphous Al₀.₆Nd₀.₄O₁.₅ on Si", "family": "amorphous insulators on silicon, germanium and other cubic channels", "design": {"channel": "Si", "host": "Al", "guest": "Nd", "share": 0.4, "nitrogen": 0}, "what": "one periodic stack of amorphous Al₀.₆Nd₀.₄O₁.₅ and Si(001), with two interfaces", "formula": "Al29Nd19O88Si88", "method": "A stack is periodic, with two abrupt interfaces on Si(001), and has no native oxide, interlayer, hydrogen or fixed charge. The insulator has just enough extra anions to take the electrons of the faces' cut bonds. The insulator was melted and quenched between the faces by the learned potential PET-MAD, with every mass set to 25 u, under restraints that keep the channel whole, its back bonds free of anions, the anions apart and the film unpolarised. Then r²SCAN relaxed it for up to about eight steps at one k-point, with the channel's inner planes held, and lined up the two sides by the potentials at their atoms. The insulator's edges are medians over 6 cells of the glass alone, which PET-MAD quenched and r²SCAN relaxed. They are from PBE0 with 1/ε∞ of exact exchange, in one snapshot of PET-MAD's zero-point and 300 K vibrations. The channel's edges are HSE06's at r²SCAN's lattice, with the valence edge raised as spin–orbit coupling raises r²SCAN's. The code is our DFT code, but for the channel's lattice and spin–orbit shift and the glass's ε∞, which are VASP's.", "check_against_measurements": {"summary": "This method failed its check, against internal photoemission from one group on 12 channels and photoemission from seven groups on silicon. Between channels, a change in the insulator's conduction edge over the channel's valence edge was 0.68 eV off (root mean square), where 0.5 was allowed and predicting no change gives 0.70. A change of insulator was 0.69 eV off for electrons, against 0.64, and 0.87 for holes, against 0.92. Without silica, both were about twice as far off as predicting no change. Against internal photoemission, the conduction edges of insulators other than silica lay 0.5 eV too low on silicon, on average, and 0.5 eV too high on germanium. Barriers for holes were 0.7 eV too high on average, and Al₂O₃'s and HfO₂'s on silicon 0.9 to 2.3 eV too high. Nine of the alloy channels weren't compared, SiGe among them. The channel's gap, which the barrier for electrons subtracts, is unchecked, as are the density, the permittivity and the bonds.", "properties": {}}, "known_limit": "Where our DFT code holds a lanthanide's 4f shell in the core, it uses pslibrary's PAW files with an added f projector. That projector was set by agreement with VASP, so a repeat in VASP isn't wholly independent.", "caveats": ["The potential feels no long-range field, and it sets where the ions near the interface end up, and so the interface's dipole. Melting eight pairs again in r²SCAN moved their mean barriers by up to 0.7 eV, and the standard errors leave that out.", "A stack has a gap if r²SCAN gives it over 0.3 eV at its one k-point. The others are averaged in, and the mean is unsound if they are the majority.", "The learned potential treated Nd as La. DFT has Nd with its 4f shell in the core, so the edges leave out any 4f levels.", "By our own rule, a cell is partly crystallised if its cations' strongest Bragg peak is over half a perfect crystal's. Glassy ones have 0.15 to 0.4 of it, and some lie between.", "The hybrid's gaps of these glasses can miss those of real films by about 2 eV either way. Silica's is 9.9 eV against a measured 8.9 (Afanas'ev and Stesmans, 2000)."], "why_null": "On silicon, melts by this potential put the conduction edges of Al₂O₃, AlN and ZrO₂ 0.9 to 1.7 eV below those from internal photoemission, so such melts' barriers are left null where the cations are mostly Al or mostly Zr.", "against_photoemission": "This very pair wasn't compared. In the check's Al₂O₃ on Si, the insulator's conduction edge over the channel's valence edge is 1.37 eV below the median of 4 series of measurements (whose values span 0.6 eV), and the barrier for holes is 1.87 eV above the median of 6 series of measurements (whose values span 1.0 eV). This design may miss by another amount.", "this_stack": {"electron_barrier_ev": null, "hole_barrier_ev": null, "r2scan_gap_at_one_k_point_ev": 1.269}, "mean_of_all_stacks": {"electron_barrier_ev": null, "hole_barrier_ev": null, "percent_with_a_gap": 100.0}, "partly_crystallised": false, "strongest_bragg_peak_of_the_cations": 0.235, "mean_atom_of_the_channel_faces": {"bonds_to_insulator_anions": 2.0, "bonds_to_insulator_cations": 0.0, "bonds_along_the_face": 0.0, "share_with_under_four_bonds": 0.0}, "largest_force_left_ev_angstrom": 0.22, "quench_ps": 14.4, "structure_from_learned_potential": {"lattice_angstrom": [[10.88, 0.0, 0.0], [0.0, 10.88, 0.0], [0.0, 0.0, 31.074]], "sites_fractional": [["Si", 0.0297, 0.0291, 0.4357], ["Si", 0.2397, 0.2349, 0.4358], ["Si", 0.0261, 0.5298, 0.4414], ["Si", 0.247, 0.722, 0.4344], ["Si", 0.5164, 0.0303, 0.434], ["Si", 0.7439, 0.2228, 0.4392], ["Si", 0.5337, 0.5196, 0.4368], ["Si", 0.7316, 0.7372, 0.4397], ["Si", 0.1247, 0.3798, 0.3967], ["Si", 0.3794, 0.135, 0.3904], ["Si", 0.1352, 0.8755, 0.396], ["Si", 0.3829, 0.6136, 0.3917], ["Si", 0.6399, 0.3737, 0.3964], ["Si", 0.8799, 0.1228, 0.3921], ["Si", 0.6231, 0.8764, 0.3951], ["Si", 0.8782, 0.6297, 0.3967], ["Si", 0.0016, 0.2552, 0.3506], ["Si", 0.2539, 0.0014, 0.35], ["Si", 0.0022, 0.7548, 0.3518], ["Si", 0.2496, 0.4959, 0.3498], ["Si", 0.5075, 0.2593, 0.3498], ["Si", 0.7507, 0.9974, 0.3502], ["Si", 0.5001, 0.7511, 0.3502], ["Si", 0.7572, 0.5023, 0.3513], ["Si", 0.125, 0.125, 0.3064], ["Si", 0.375, 0.375, 0.3064], ["Si", 0.125, 0.625, 0.3064], ["Si", 0.375, 0.875, 0.3064], ["Si", 0.625, 0.125, 0.3064], ["Si", 0.875, 0.375, 0.3064], ["Si", 0.625, 0.625, 0.3064], ["Si", 0.875, 0.875, 0.3064], ["Si", 0.0, 0.0, 0.2626], ["Si", 0.25, 0.25, 0.2626], ["Si", 0.0, 0.5, 0.2626], ["Si", 0.25, 0.75, 0.2626], ["Si", 0.5, 0.0, 0.2626], ["Si", 0.75, 0.25, 0.2626], ["Si", 0.5, 0.5, 0.2626], ["Si", 0.75, 0.75, 0.2626], ["Si", 0.125, 0.375, 0.2188], ["Si", 0.375, 0.125, 0.2188], ["Si", 0.125, 0.875, 0.2188], ["Si", 0.375, 0.625, 0.2188], ["Si", 0.625, 0.375, 0.2188], ["Si", 0.875, 0.125, 0.2188], ["Si", 0.625, 0.875, 0.2188], ["Si", 0.875, 0.625, 0.2188], ["Si", 0.0, 0.25, 0.1751], ["Si", 0.25, 0.0, 0.1751], ["Si", 0.0, 0.75, 0.1751], ["Si", 0.25, 0.5, 0.1751], ["Si", 0.5, 0.25, 0.1751], ["Si", 0.75, 0.0, 0.1751], ["Si", 0.5, 0.75, 0.1751], ["Si", 0.75, 0.5, 0.1751], ["Si", 0.125, 0.125, 0.1313], ["Si", 0.375, 0.375, 0.1313], ["Si", 0.125, 0.625, 0.1313], ["Si", 0.375, 0.875, 0.1313], ["Si", 0.625, 0.125, 0.1313], ["Si", 0.875, 0.375, 0.1313], ["Si", 0.625, 0.625, 0.1313], ["Si", 0.875, 0.875, 0.1313], ["Si", 0.9957, 0.0052, 0.088], ["Si", 0.2527, 0.2457, 0.0868], ["Si", 0.0025, 0.4966, 0.0864], ["Si", 0.2519, 0.7479, 0.0861], ["Si", 0.4983, 0.0009, 0.0858], ["Si", 0.7489, 0.2512, 0.086], ["Si", 0.4954, 0.5028, 0.0867], ["Si", 0.7494, 0.7508, 0.0887], ["Si", 0.1266, 0.3663, 0.0423], ["Si", 0.3731, 0.1212, 0.0396], ["Si", 0.1247, 0.8812, 0.0467], ["Si", 0.3721, 0.6225, 0.0384], ["Si", 0.6201, 0.3773, 0.0436], ["Si", 0.8729, 0.1271, 0.0407], ["Si", 0.6248, 0.8731, 0.0439], ["Si", 0.8721, 0.6235, 0.0457], ["Si", 0.0205, 0.2282, 0.9961], ["Si", 0.2223, 0.0147, 0.9971], ["Si", 0.9824, 0.7699, 0.007], ["Si", 0.2658, 0.4634, 0.9958], ["Si", 0.4842, 0.2673, 0.9982], ["Si", 0.7644, 0.9785, 0.9991], ["Si", 0.5235, 0.7359, 0.9977], ["Si", 0.726, 0.5242, 0.002], ["Nd", 0.5058, 0.9968, 0.9016], ["Al", 0.224, 0.0812, 0.5965], ["O", 0.114, 0.1988, 0.8552], ["O", 0.6247, 0.634, 0.4539], ["O", 0.106, 0.124, 0.5609], ["O", 0.4458, 0.331, 0.559], ["Al", 0.1062, 0.9024, 0.6558], ["Al", 0.505, 0.9517, 0.5815], ["O", 0.7419, 0.6878, 0.8969], ["O", 0.2565, 0.9473, 0.9523], ["O", 0.7973, 0.3742, 0.7313], ["O", 0.5898, 0.0787, 0.5559], ["O", 0.5354, 0.9731, 0.6383], ["O", 0.8102, 0.241, 0.4854], ["Al", 0.7111, 0.7157, 0.8418], ["O", 0.9595, 0.0287, 0.8854], ["Al", 0.9071, 0.037, 0.605], ["Nd", 0.2578, 0.7208, 0.937], ["O", 0.6747, 0.4307, 0.8826], ["O", 0.61, 0.1944, 0.8668], ["O", 0.3796, 0.3691, 0.9794], ["Al", 0.5698, 0.8972, 0.6968], ["Al", 0.0581, 0.9934, 0.5321], ["O", 0.229, 0.9949, 0.7969], ["O", 0.5566, 0.7271, 0.8317], ["O", 0.5884, 0.5598, 0.5917], ["O", 0.3112, 0.4325, 0.7615], ["O", 0.625, 0.6276, 0.9859], ["O", 0.5465, 0.2131, 0.6306], ["O", 0.1911, 0.9082, 0.525], ["O", 0.3962, 0.8514, 0.5532], ["O", 0.3021, 0.3887, 0.8488], ["O", 0.4052, 0.5858, 0.9007], ["O", 0.0396, 0.7292, 0.9615], ["Al", 0.0579, 0.7574, 0.7227], ["O", 0.8771, 0.262, 0.8582], ["Al", 0.2032, 0.5602, 0.5691], ["O", 0.0072, 0.2958, 0.6646], ["O", 0.8374, 0.4947, 0.5647], ["O", 0.9702, 0.2808, 0.9508], ["Al", 0.3755, 0.3837, 0.5121], ["O", 0.1308, 0.637, 0.4505], ["Al", 0.9202, 0.6642, 0.6605], ["O", 0.1424, 0.1386, 0.73], ["Nd", 0.1885, 0.9901, 0.8778], ["O", 0.8157, 0.6971, 0.6158], ["O", 0.4461, 0.5505, 0.7066], ["Nd", 0.4638, 0.3709, 0.8954], ["Al", 0.3379, 0.9017, 0.5025], ["O", 0.787, 0.7936, 0.4842], ["O", 0.8742, 0.8724, 0.9911], ["O", 0.5361, 0.3049, 0.7112], ["O", 0.2259, 0.161, 0.6457], ["O", 0.9422, 0.9224, 0.5643], ["Al", 0.6664, 0.1002, 0.6491], ["O", 0.2364, 0.4519, 0.6706], ["O", 0.3611, 0.1172, 0.8781], ["Al", 0.6905, 0.2403, 0.7232], ["Al", 0.4237, 0.6882, 0.8592], ["Al", 0.4742, 0.3845, 0.7573], ["O", 0.4897, 0.4659, 0.4828], ["O", 0.6213, 0.8287, 0.748], ["Al", 0.2383, 0.799, 0.5741], ["O", 0.1364, 0.9061, 0.7104], ["O", 0.4441, 0.9929, 0.4776], ["Nd", 0.9163, 0.681, 0.5361], ["Nd", 0.6749, 0.6214, 0.7324], ["O", 0.3757, 0.0783, 0.5798], ["Al", 0.8498, 0.3708, 0.6766], ["Al", 0.0894, 0.1631, 0.6776], ["Nd", 0.764, 0.2334, 0.9219], ["O", 0.9723, 0.0731, 0.7917], ["O", 0.0916, 0.7859, 0.879], ["Al", 0.5721, 0.1563, 0.8135], ["O", 0.1992, 0.5032, 0.9513], ["Nd", 0.0057, 0.6775, 0.8217], ["O", 0.7875, 0.6208, 0.8032], ["Al", 0.2822, 0.5388, 0.7159], ["Nd", 0.8965, 0.847, 0.9113], ["Nd", 0.4018, 0.1207, 0.6897], ["Nd", 0.7558, 0.0202, 0.5186], ["Al", 0.4918, 0.191, 0.5775], ["O", 0.6292, 0.837, 0.5711], ["O", 0.1126, 0.4413, 0.59], ["O", 0.8541, 0.1542, 0.5711], ["O", 0.6332, 0.0586, 0.7048], ["Nd", 0.243, 0.2197, 0.7993], ["O", 0.727, 0.0156, 0.9497], ["O", 0.2069, 0.9184, 0.6121], ["O", 0.7829, 0.4666, 0.9581], ["O", 0.3341, 0.7622, 0.4748], ["Nd", 0.7725, 0.9598, 0.7783], ["O", 0.4172, 0.9305, 0.7144], ["Al", 0.2622, 0.5055, 0.8118], ["O", 0.894, 0.7006, 0.7143], ["O", 0.5572, 0.9969, 0.8156], ["Nd", 0.4879, 0.4382, 0.6445], ["O", 0.0135, 0.0377, 0.6486], ["O", 0.0499, 0.7548, 0.6559], ["O", 0.0152, 0.8408, 0.7714], ["O", 0.9736, 0.4968, 0.4889], ["O", 0.9195, 0.5199, 0.8789], ["O", 0.6374, 0.7713, 0.6687], ["O", 0.1717, 0.6454, 0.7323], ["O", 0.6999, 0.1858, 0.778], ["Nd", 0.9533, 0.324, 0.5409], ["O", 0.4692, 0.8057, 0.9567], ["Nd", 0.4133, 0.8592, 0.7857], ["Al", 0.7025, 0.8265, 0.6216], ["O", 0.3234, 0.6518, 0.8156], ["Al", 0.9672, 0.1365, 0.844], ["O", 0.6354, 0.1157, 0.4513], ["O", 0.8038, 0.8489, 0.8381], ["O", 0.5483, 0.2229, 0.9536], ["O", 0.2921, 0.512, 0.5265], ["O", 0.3651, 0.8382, 0.8736], ["Al", 0.7787, 0.5348, 0.9065], ["Al", 0.097, 0.9905, 0.7615], ["Al", 0.0935, 0.4278, 0.6464], ["O", 0.771, 0.9786, 0.6286], ["O", 0.9538, 0.5074, 0.6583], ["O", 0.7209, 0.4664, 0.6549], ["O", 0.1032, 0.4909, 0.8182], ["O", 0.1372, 0.1293, 0.4483], ["O", 0.7686, 0.2193, 0.6711], ["O", 0.5881, 0.4678, 0.7816], ["O", 0.2999, 0.2799, 0.48], ["Al", 0.7421, 0.5438, 0.6063], ["O", 0.1233, 0.1227, 0.9831], ["O", 0.9731, 0.0005, 0.4836], ["Nd", 0.0805, 0.3918, 0.8915], ["Nd", 0.4832, 0.6476, 0.5388], ["Nd", 0.7745, 0.3995, 0.8121], ["O", 0.1129, 0.6947, 0.5584], ["O", 0.3168, 0.659, 0.5926], ["O", 0.4531, 0.2386, 0.7869]]}, "structure_after_r2scan": {"lattice_angstrom": [[10.88, 0.0, 0.0], [0.0, 10.88, 0.0], [0.0, 0.0, 31.074]], "sites_fractional": [["Si", 0.0325, 0.0307, 0.4359], ["Si", 0.2442, 0.2337, 0.4365], ["Si", 0.0223, 0.5267, 0.4429], ["Si", 0.246, 0.715, 0.4354], ["Si", 0.5139, 0.0263, 0.4344], ["Si", 0.7416, 0.2189, 0.4398], ["Si", 0.5342, 0.5199, 0.4405], ["Si", 0.7323, 0.7377, 0.4418], ["Si", 0.1245, 0.3781, 0.3981], ["Si", 0.3804, 0.1338, 0.3902], ["Si", 0.1362, 0.8736, 0.3974], ["Si", 0.3845, 0.6109, 0.3927], ["Si", 0.6376, 0.3736, 0.3984], ["Si", 0.8799, 0.1224, 0.3925], ["Si", 0.6234, 0.8744, 0.396], ["Si", 0.8772, 0.6293, 0.398], ["Si", 0.0022, 0.2549, 0.3508], ["Si", 0.2532, 1.0, 0.3502], ["Si", 0.002, 0.7538, 0.3523], ["Si", 0.2493, 0.495, 0.3503], ["Si", 0.5078, 0.2594, 0.35], ["Si", 0.7501, 0.9967, 0.3504], ["Si", 0.5001, 0.7497, 0.3505], ["Si", 0.756, 0.5016, 0.352], ["Si", 0.125, 0.125, 0.3064], ["Si", 0.375, 0.375, 0.3064], ["Si", 0.125, 0.625, 0.3064], ["Si", 0.375, 0.875, 0.3064], ["Si", 0.625, 0.125, 0.3064], ["Si", 0.875, 0.375, 0.3064], ["Si", 0.625, 0.625, 0.3064], ["Si", 0.875, 0.875, 0.3064], ["Si", 0.0, 0.0, 0.2626], ["Si", 0.25, 0.25, 0.2626], ["Si", 0.0, 0.5, 0.2626], ["Si", 0.25, 0.75, 0.2626], ["Si", 0.5, 0.0, 0.2626], ["Si", 0.75, 0.25, 0.2626], ["Si", 0.5, 0.5, 0.2626], ["Si", 0.75, 0.75, 0.2626], ["Si", 0.125, 0.375, 0.2188], ["Si", 0.375, 0.125, 0.2188], ["Si", 0.125, 0.875, 0.2188], ["Si", 0.375, 0.625, 0.2188], ["Si", 0.625, 0.375, 0.2188], ["Si", 0.875, 0.125, 0.2188], ["Si", 0.625, 0.875, 0.2188], ["Si", 0.875, 0.625, 0.2188], ["Si", 0.0, 0.25, 0.1751], ["Si", 0.25, 0.0, 0.1751], ["Si", 0.0, 0.75, 0.1751], ["Si", 0.25, 0.5, 0.1751], ["Si", 0.5, 0.25, 0.1751], ["Si", 0.75, 0.0, 0.1751], ["Si", 0.5, 0.75, 0.1751], ["Si", 0.75, 0.5, 0.1751], ["Si", 0.125, 0.125, 0.1313], ["Si", 0.375, 0.375, 0.1313], ["Si", 0.125, 0.625, 0.1313], ["Si", 0.375, 0.875, 0.1313], ["Si", 0.625, 0.125, 0.1313], ["Si", 0.875, 0.375, 0.1313], ["Si", 0.625, 0.625, 0.1313], ["Si", 0.875, 0.875, 0.1313], ["Si", 0.9928, 0.0074, 0.0883], ["Si", 0.2512, 0.2457, 0.086], ["Si", 0.0013, 0.4972, 0.0865], ["Si", 0.2508, 0.7481, 0.086], ["Si", 0.497, 0.0015, 0.0857], ["Si", 0.7472, 0.2527, 0.0863], ["Si", 0.4916, 0.5063, 0.0868], ["Si", 0.7469, 0.7527, 0.0887], ["Si", 0.122, 0.3659, 0.0417], ["Si", 0.3706, 0.1184, 0.0384], ["Si", 0.1199, 0.88, 0.0481], ["Si", 0.3675, 0.6234, 0.0367], ["Si", 0.6162, 0.3794, 0.0451], ["Si", 0.8687, 0.1287, 0.0403], ["Si", 0.6202, 0.8728, 0.0431], ["Si", 0.8675, 0.6222, 0.0465], ["Si", 0.0169, 0.2267, 0.9952], ["Si", 0.2149, 0.009, 0.9974], ["Si", 0.9764, 0.7694, 0.0088], ["Si", 0.2598, 0.4622, 0.9945], ["Si", 0.4824, 0.2701, 0.9996], ["Si", 0.7604, 0.9794, 0.9989], ["Si", 0.52, 0.7362, 0.9957], ["Si", 0.7211, 0.5238, 0.0028], ["Nd", 0.5077, 0.9727, 0.8984], ["Al", 0.2223, 0.0723, 0.5997], ["O", 0.1044, 0.1964, 0.8498], ["O", 0.6253, 0.635, 0.4565], ["O", 0.1108, 0.1171, 0.5623], ["O", 0.4627, 0.302, 0.5608], ["Al", 0.0915, 0.8881, 0.655], ["Al", 0.5065, 0.9205, 0.5824], ["O", 0.7734, 0.6806, 0.8978], ["O", 0.2367, 0.9314, 0.9536], ["O", 0.7962, 0.3875, 0.7344], ["O", 0.5861, 0.0422, 0.5542], ["O", 0.5315, 0.9153, 0.6394], ["O", 0.8062, 0.2339, 0.487], ["Al", 0.7122, 0.7218, 0.8465], ["O", 0.9774, 0.0234, 0.8883], ["Al", 0.9007, 0.0231, 0.6042], ["Nd", 0.2381, 0.7165, 0.9345], ["O", 0.6633, 0.4322, 0.8861], ["O", 0.5941, 0.2063, 0.8661], ["O", 0.3746, 0.3671, 0.9791], ["Al", 0.5675, 0.8606, 0.7041], ["Al", 0.0586, 0.9915, 0.532], ["O", 0.2282, 0.9939, 0.7986], ["O", 0.5592, 0.7566, 0.8501], ["O", 0.575, 0.5401, 0.5968], ["O", 0.2992, 0.423, 0.7622], ["O", 0.6237, 0.6283, 0.9848], ["O", 0.5732, 0.1761, 0.6321], ["O", 0.1879, 0.9015, 0.5248], ["O", 0.3896, 0.8426, 0.5531], ["O", 0.2965, 0.3749, 0.8493], ["O", 0.3922, 0.5772, 0.9034], ["O", 0.0318, 0.7247, 0.9636], ["Al", 0.0638, 0.7394, 0.73], ["O", 0.8519, 0.2281, 0.8561], ["Al", 0.1936, 0.5513, 0.5698], ["O", 0.0049, 0.2854, 0.666], ["O", 0.8242, 0.4899, 0.5647], ["O", 0.9673, 0.275, 0.949], ["Al", 0.3884, 0.368, 0.516], ["O", 0.1314, 0.6293, 0.4515], ["Al", 0.9198, 0.6576, 0.6612], ["O", 0.1195, 0.1252, 0.7338], ["Nd", 0.1914, 0.9898, 0.8779], ["O", 0.8036, 0.6811, 0.6191], ["O", 0.4478, 0.5085, 0.7079], ["Nd", 0.4555, 0.3571, 0.8976], ["Al", 0.335, 0.8907, 0.5021], ["O", 0.7883, 0.7953, 0.4865], ["O", 0.8708, 0.8734, 0.9914], ["O", 0.5342, 0.2813, 0.71], ["O", 0.2229, 0.1436, 0.651], ["O", 0.9374, 0.9166, 0.5619], ["Al", 0.6926, 0.0857, 0.659], ["O", 0.2345, 0.4347, 0.6681], ["O", 0.3615, 0.1077, 0.8895], ["Al", 0.6891, 0.2594, 0.7292], ["Al", 0.4245, 0.6837, 0.8647], ["Al", 0.4644, 0.3786, 0.7523], ["O", 0.4924, 0.4676, 0.4875], ["O", 0.6118, 0.8027, 0.7574], ["Al", 0.2248, 0.7921, 0.5734], ["O", 0.1094, 0.8908, 0.7108], ["O", 0.435, 0.9862, 0.4762], ["Nd", 0.9044, 0.6815, 0.5412], ["Nd", 0.688, 0.6038, 0.7376], ["O", 0.383, 0.0648, 0.5934], ["Al", 0.8542, 0.3629, 0.6796], ["Al", 0.0821, 0.149, 0.6799], ["Nd", 0.7575, 0.2321, 0.9221], ["O", 0.9558, 0.0418, 0.7931], ["O", 0.0855, 0.7777, 0.8831], ["Al", 0.5551, 0.1599, 0.814], ["O", 0.1894, 0.496, 0.9499], ["Nd", 0.9884, 0.6703, 0.83], ["O", 0.7741, 0.6153, 0.8084], ["Al", 0.282, 0.5194, 0.7132], ["Nd", 0.9008, 0.8519, 0.9143], ["Nd", 0.4155, 0.0735, 0.6777], ["Nd", 0.7632, 0.0212, 0.5162], ["Al", 0.5081, 0.1617, 0.5794], ["O", 0.621, 0.799, 0.5741], ["O", 0.0949, 0.4351, 0.5897], ["O", 0.8498, 0.1457, 0.5719], ["O", 0.6385, 0.0124, 0.7065], ["Nd", 0.2316, 0.2163, 0.7929], ["O", 0.7257, 0.0162, 0.9486], ["O", 0.1997, 0.9106, 0.6129], ["O", 0.7822, 0.4603, 0.9603], ["O", 0.3321, 0.7479, 0.477], ["Nd", 0.7455, 0.9657, 0.7814], ["O", 0.414, 0.904, 0.7181], ["Al", 0.2709, 0.5018, 0.8138], ["O", 0.9069, 0.6915, 0.7166], ["O", 0.5468, 0.9984, 0.8177], ["Nd", 0.4966, 0.4021, 0.6448], ["O", 0.0055, 0.0291, 0.648], ["O", 0.0387, 0.7451, 0.6431], ["O", 0.0498, 0.811, 0.7809], ["O", 0.9694, 0.4933, 0.4906], ["O", 0.9084, 0.4805, 0.8766], ["O", 0.6466, 0.7409, 0.6774], ["O", 0.1831, 0.6349, 0.7274], ["O", 0.6888, 0.1854, 0.78], ["Nd", 0.9372, 0.3276, 0.5422], ["O", 0.4714, 0.8073, 0.9538], ["Nd", 0.4053, 0.8498, 0.79], ["Al", 0.6819, 0.8106, 0.6272], ["O", 0.3569, 0.6382, 0.8149], ["Al", 0.961, 0.1189, 0.8435], ["O", 0.6341, 0.1101, 0.4532], ["O", 0.8016, 0.855, 0.841], ["O", 0.5568, 0.235, 0.9559], ["O", 0.3014, 0.4869, 0.5361], ["O", 0.3462, 0.8305, 0.8739], ["Al", 0.7812, 0.5242, 0.9082], ["Al", 0.0904, 0.9733, 0.7647], ["Al", 0.0879, 0.4177, 0.6463], ["O", 0.7683, 0.9623, 0.6302], ["O", 0.9511, 0.4988, 0.662], ["O", 0.7203, 0.4337, 0.6529], ["O", 0.1139, 0.5086, 0.8252], ["O", 0.1403, 0.1296, 0.4497], ["O", 0.7779, 0.2042, 0.6842], ["O", 0.586, 0.4463, 0.7799], ["O", 0.3114, 0.2749, 0.4802], ["Al", 0.7317, 0.5315, 0.6082], ["O", 0.1207, 0.1211, 0.9839], ["O", 0.9734, 0.0043, 0.4838], ["Nd", 0.0879, 0.3808, 0.8896], ["Nd", 0.4702, 0.6368, 0.5449], ["Nd", 0.7588, 0.3888, 0.8194], ["O", 0.1061, 0.6837, 0.5536], ["O", 0.3017, 0.6565, 0.5934], ["O", 0.4383, 0.2327, 0.785]]}, "definitions": "The barrier for holes is the channel's valence edge less the insulator's, and that for electrons is the insulator's conduction edge less the channel's. By our own rule, the glass's valence edge passes over one filled level for every 20 anions, which in oxides usually puts it 0.2 to 0.7 eV under the highest, and with nitrogen can put it further. Its conduction edge passes over up to as many empty levels that are spread over fewer than ten atoms.", "run_times": ["r²SCAN and HSE06 on the channel's crystal in our DFT code (8 atoms): 26 s on 16 vCPUs (Intel Xeon).", "melt, quench and vibrations of the glass with PET-MAD, 6 runs (110 atoms): 1,708 to 1,842 s each on 4 vCPUs (Intel Xeon).", "r²SCAN relaxation of the glass in our DFT code, 6 runs (110 atoms): 166 to 825 s each on 16 vCPUs (AMD EPYC, Intel Xeon).", "levels of the glass in our DFT code, once with HSE06 and twice with dielectric-dependent PBE0, 6 runs (110 atoms): 182 to 276 s each on 16 vCPUs (AMD EPYC).", "melt and quench of the insulator on the channel with PET-MAD, 10 runs (224 atoms): 837 to 1,751 s each on 16 vCPUs (AMD EPYC).", "r²SCAN relaxation of the stack in our DFT code, 10 runs (224 atoms): 132 to 279 s each on 16 vCPUs (AMD EPYC, Intel Xeon)."]}